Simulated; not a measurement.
{"formula": "CsSH", "space_group": "I4/m", "property": "surface energy and band edges", "of": {"face": "(1 1 0)", "terminations": ["H, with Cs2S2 at 0.92 Å beneath it as cut", "H, with Cs2S2 at 1.02 Å beneath it as cut"]}, "method": {"name": "r²SCAN+rVV10 on a slab, with HSE06 for the band edges that are marked so", "program": "our DFT code", "known_error": "In our tests on ten faces, ionisation energies were on average 0.4 eV off in HSE06 and 0.8 in r²SCAN, and up to 1.1 and 1.7 too low (MgO), and seven faces' affinities 0.3 and 0.4 eV off on average, and up to 0.9 and 1.2; the surface energy is untested."}, "notes": ["The band edges are the crystal's own, and leave out the face's states in the gap, which either side may hold.", "The cut breaks 15.3 Cs–S (3.62 to 3.73 Å) bonds per nm², for the two new faces together.", "The slab's two sides differ, so its energy and stress are their means, and any pair of numbers is in the order of the terminations.", "The slab is bare and stoichiometric. A learned potential (PET-OMat) chose its cut and starting positions, from which r²SCAN+rVV10 relaxed it, with its middle held. A reconstruction may have been missed.", "The remaining notes are on the crystal's structure and ground state.", "The gap in r²SCAN+rVV10 is typically 20 to 30% too narrow, by our tests."], "caution": "The crystal's structure or ground state is in some doubt; see the notes after the results.", "values": {"mean_surface_energy_J_per_m2": 0.25, "ionisation_energy_eV": [4.54, 4.48], "electron_affinity_eV": [0.73, 0.68], "ionisation_energy_hse06_eV": [4.99, 4.94], "electron_affinity_hse06_eV": [0.43, 0.38], "filled_surface_states_above_valence_top_eV": 0.25, "mean_tensile_surface_stress_averaged_over_directions_N_per_m": 0.2, "outer_atoms_move_out_from_slab_middle_A": [{"H": 0.29}, {"H": 0.31}]}, "structure": {"cell": {"a": 8.164, "c": 9.072}, "sites": [["Cs", "4d", 0, 0.5, 0.25], ["Cs", "4e", 0, 0, 0.2317], ["H", "8h", 0.2592, 0.418, 0], ["S", "8h", 0.2519, 0.7415, 0]], "relaxed_in": "r²SCAN+rVV10", "starting_structure": "a calculated one from the Materials Project", "slab": {"atoms": 36, "thickness_A": 17.3, "surface_cell": {"a": 7.34, "b": 7.34, "gamma": 103.7}}}, "ground_state": {"method": "r²SCAN+rVV10", "program": "our DFT code", "energy_above_hull_meV_per_atom": 0, "magnetic_order": "none"}, "notes_on_the_results": {"notes": ["Another cut of this face gives 0.33 J/m².", "The remaining notes are on the crystal's structure and ground state.", "Only estimates put some other structures of this formula higher, so one may still be lower. They rest partly on a stored DFT result in VASP's r²SCAN, shifted by a fit to the scale of our DFT code's r²SCAN+rVV10, and partly on a structure that a learned potential relaxed, and DFT didn't."]}, "run_times": {"this_property": ["The learned potential PET-OMat, first guess at the structure, which DFT may not use (12 atoms): 9 s on 4 vCPUs (AMD EPYC).", "The learned potential PET-OMat, screening and relaxations of candidate slabs, 3 runs (at most 128 atoms): from 52 s (1 face) to 10 min (12 faces) on 16 vCPUs (AMD EPYC), summing to 13 min.", "Our DFT code, r²SCAN+rVV10 relaxation in a fixed cell, 12 runs (cell with vacuum): from 15 s (24 atoms, 9 k-points, 4 steps) to 48 s (72 atoms, 6 k-points, 5 steps) on 16 vCPUs, summing to 5.1 min.", "Our DFT code, r²SCAN+rVV10 single point, 15 runs (cell with vacuum): from 8 s (24 atoms, 9 k-points) to 32 s (72 atoms, 6 k-points) on 16 vCPUs (AMD EPYC), summing to 3.5 min.", "Our DFT code, r²SCAN+rVV10 single point, 7 runs: from 6 s (12 atoms, 45 k-points) to 25 s (24 atoms, 4 k-points, cell with vacuum) on 4 vCPUs, summing to 1.7 min.", "Our DFT code, r²SCAN+rVV10 single point with band energies, 6 runs (cell with vacuum): from 30 s (36 atoms, 9 k-points, bands at 13 k-points) to 76 s (72 atoms, 6 k-points, bands at 17 k-points) on 16 vCPUs (AMD EPYC), summing to 4.5 min.", "Our DFT code, r²SCAN+rVV10 single point with band energies, 2 runs (12 atoms, bands at 1 k-point): 4 s (16 k-points) and 4 s (3×3×3 k-mesh) on 4 vCPUs (AMD EPYC).", "Our DFT code, HSE06 single point, 7 runs: from 8 s (12 atoms, 16 k-points) to 34 s (24 atoms, 4 k-points, cell with vacuum) on 16 vCPUs (AMD EPYC), summing to 2.8 min.", "Together these used 7.7 vCPU-hours.", "These runs were for 6 cuts of its faces together."]}}